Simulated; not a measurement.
{"formula": "Cu2CdSnSe2S2", "space_group": "Fmm2", "property": "piezoelectric response", "method": {"name": "r²SCAN, from the Berry phases and stresses of strained cells, the Born charges and the vibrations at Γ, at 0 K", "program": "dft", "known_error": "In our tests of r²SCAN on three crystals like wurtzite, d₃₃ was 2 to 20% from the measured one, and a soft crystal's coefficients, or those whose electrons' and atoms' parts largely cancel, can be much further off."}, "notes": ["The coefficients are the independent ones of one domain, in Voigt's notation, with x along a and y in the plane of a and b. e is for a held strain, and d for a free crystal.", "The values leave out spin–orbit coupling.", "The remaining notes are on the crystal's structure and ground state.", "r²SCAN puts Cu's and Ag's filled d levels too high, so such a compound's gap is typically 0.6 to 1.1 eV too narrow, and can close."], "caution": "Some of these results are doubtful; see the notes after them.", "values": {"largest_longitudinal_e_C_per_m2": null, "largest_longitudinal_d_pC_per_N": null, "largest_shear_d_pC_per_N": null, "size_of_hydrostatic_d_pC_per_N": null, "largest_longitudinal_g_mV_m_per_N": null, "largest_thickness_coupling_k2_percent": null, "largest_shear_thickness_coupling_k2_percent": null, "largest_clamped_film_e31f_C_per_m2": null, "largest_harvesting_figure_GPa": null, "e_C_per_m2": null, "d_pC_per_N": null}, "structure": {"cell": {"a": 8.08, "b": 8.071, "c": 11.194}, "sites": [["Cu", "8b", 0.25, 0.25, 0], ["Cd", "4a", 0, 0, 0.2282], ["Sn", "4a", 0, 0, 0.7345], ["Se", "8d", 0.2464, 0, 0.8776], ["S", "8c", 0, 0.2393, 0.5976]], "relaxed_in": "r²SCAN", "starting_structure": "a calculated one from the Open Quantum Materials Database"}, "ground_state": {"method": "r²SCAN", "program": "dft", "energy_above_hull_meV_per_atom": 20, "magnetic_order": "none"}, "notes_on_the_results": {"notes": ["The numbers that follow are only as calculated, and are too unsure to count as results. In r²SCAN the least direct gap is only 0.19 eV, under our limit of 0.3 eV, below which the response to a field may not be converged.", "Piezoelectric stress coefficients, with x along a and y in the plane of a and b: e₁₅ = 0.25, e₂₄ = −0.17, e₃₁ = 0.22, e₃₂ = −0.05 and e₃₃ = 0.13 C/m². Strain coefficients, for a free crystal, as calculated but too unsure to count: d₁₅ = 8.1, d₂₄ = −5.4, d₃₁ = 1.7, d₃₂ = −2.0 and d₃₃ = 1.8 pC/N.", "Elastic constants, with the atoms free and no field: C₁₁ = 113, C₁₂ = 34.9, C₁₃ = 54.6, C₂₂ = 103, C₂₃ = 56.3, C₃₃ = 84.2, C₄₄ = 31.1, C₅₅ = 31.4 and C₆₆ = 13.5 GPa.", "The longitudinal e is largest in size along (x, y, z) = (0.77, 0.00, 0.64), at +0.31 C/m². Of that, −0.61 comes from the electrons with the atoms held, and +0.92 from the atoms' shifts.", "A plate's most nearly longitudinal thickness vibration has a coupling k² of up to 0.7%, with the plate's normal along (x, y, z) = (0.74, 0.00, 0.67). Along it, the static permittivity with the cell held is 14.7, and the stiffness against stretching is 109 GPa. A shear thickness vibration's k² is up to 1.6%, with the normal along a. Its motion is along (x, y, z) = (0.00, 0.00, 1.00), with an e of 0.25 C/m² in size and a stiffness at zero field of 31.4 GPa. The static permittivity along that normal is 14.6.", "In a film that its substrate holds in the plane, the transverse coefficient e₃₁,f, which is the charge on its faces for a stretch in the plane, is up to 0.22 C/m² in size, with the film's normal along (x, y, z) = (0.00, 0.80, 0.59). With that normal, e₃₁,f is +0.22 C/m² for a stretch along (x, y, z) = (0.00, −0.59, 0.80), against +0.17 for one across that. Of the +0.22, −0.67 comes from the electrons with the atoms held, and +0.89 from the atoms' shifts. The harvesting figure e₃₁,f²/ε is up to 0.4 GPa, with the normal along (x, y, z) = (0.00, 0.80, 0.59), where the film's relative permittivity is 14.7.", "In size, the largest longitudinal d is 4.2 pC/N, along (x, y, z) = (0.77, 0.00, 0.64). The largest voltage coefficient g of a plate with electrodes on its faces, which is d over the free crystal's permittivity, both along its normal, is 31.7 mV m/N, along (x, y, z) = (0.77, 0.00, 0.64). The largest shear coefficient of any cut is 8.1 pC/N in size, with the field along a, and the shear in a plane that contains the field. The hydrostatic coefficient, which is the polarisation that an equal pressure on all sides gives, is 1.5 pC/N in size. For a field along the polar axis, in whichever sense gives the larger result, the least of the three principal strain coefficients is −1.8 pC/N."]}, "run_times": {"this_property": ["r²SCAN DFPT Γ-point phonons, permittivity and Born charges with their ground state (8 atoms, 200 k-points, 10×10×10 k-mesh for the density and further k-points of its own for the field's response): 1.9 min on 16 vCPUs (AMD EPYC).", "r²SCAN single point with Berry-phase polarisation (8 atoms, 8×8×8 k-mesh): 1.8 min on 4 vCPUs (AMD EPYC).", "r²SCAN single point with Berry-phase polarisation, 6 runs (8 atoms, 8×8×8 k-mesh): 47 to 61 s each on 16 vCPUs (AMD EPYC), summing to 5.3 min.", "Together these used 2.1 vCPU-hours."]}}